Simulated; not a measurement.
{"formula": "CsFeI3", "space_group": "C2/c", "property": "relaxed structure and formation energy", "method": {"name": "r²SCAN+U+rVV10 (U = 2.5 eV on Fe)", "program": "our DFT code", "known_error": "On oxides and halides with a U in our tests, it missed measured formation enthalpies by 0.03 eV per atom and volumes by 2% on average. Its competing phases and elements may have used any of our builds. Put on one zero, their energies agreed within 0.13 meV per atom in nine of ten, but about one magnetic run in fifty ended in another state."}, "notes": ["A learned potential took the relaxation's first steps, and DFT finished it. No distortion of lower symmetry was looked for, except any that an order of spins or orbitals brings, so the crystal may be unstable against one.", "The values with spin–orbit coupling rest on a further run, with no atom moved and the spins started along c. All the others leave it out. In our tests on six compounds, our DFT code and VASP differed by 0.01 eV per atom on average in the coupling's effect on the formation energy.", "The hull is built from a list of measured and predicted phases of these elements, in the same method. Most of those were relaxed by a learned potential and then loosely by DFT, which in a few left the potential's cell as it was.", "The energies of the metals with a U, and of O₂, F₂ and Cl₂, each have a shift that is fitted to measured formation enthalpies.", "A label such as I1 counts that element's sites, in the structure's order.", "The formation energy is relative to bcc Cs, Fe's fitted energy and solid I₂.", "Its gap is called direct or indirect in the zone of the magnetic cell, which is twice as large as the crystal's primitive cell and folds its bands.", "In our tests on five chlorides and bromides, the gap in r²SCAN with a U was up to 1.5 eV too narrow.", "With spin–orbit coupling a gap in r²SCAN+U+rVV10 is usually too narrow, so it needn't be nearer the real one than the gap without.", "r²SCAN+U+rVV10 can choose the wrong magnetic order, or give one to a crystal that really has none.", "With a U, an order of the d orbitals can distort a crystal far more than it really does."], "caution": "Some of these results are doubtful; see the notes after them.", "structure": {"cell": {"a": 8.067, "b": 14.073, "c": 6.804, "beta": 90.55}, "sites": [["Cs", "4e", 0, 0.3313, 0.25], ["Fe", "4a", 0, 0, 0], ["I", "4e", 0, 0.8356, 0.25], ["I", "8f", 0.246, 0.0809, 0.2618]], "relaxed_in": "r²SCAN+U+rVV10 (U = 2.5 eV on Fe)", "before_relaxation": {"source": "a calculated one from the Materials Cloud three-dimensional crystals database, as copied in the data set Massive Atomic Diversity", "space_group": "P6_3/mmc", "cell": {"a": 8.026, "c": 6.514}, "sites": [["Cs", "2c", "1/3", "2/3", 0.25], ["Fe", "2a", 0, 0, 0], ["I", "6h", 0.8374, 0.6748, 0.25]]}}, "values": {"formation_energy_eV_per_atom": -1.003, "energy_above_hull_meV_per_atom": 0, "band_gap_eV": 2.5, "gap_is_direct": false, "least_direct_gap_eV": 2.64, "density_g_per_cm3": 4.9, "volume_Å3_per_atom": 38.62, "magnetic_order": "antiferromagnetic", "kind_of_order_is_decided_in_this_method": true, "net_moment_μB_per_formula_unit": 0.0, "formation_energy_with_spin_orbit_eV_per_atom": -0.987, "band_gap_with_spin_orbit_eV": 2.33, "dimensions_of_bonding": 3, "is_polar": false, "nearest_neighbours_Å": {"Fe–I": 2.81, "Cs–I": 4.03}, "neighbours": {"Cs": "12 I at 4.03 to 4.24 Å [CsI₁₂ anticuboctahedron]", "Fe": "6 I (2 at 2.81, 2 at 2.87 and 2 at 2.89 Å) [FeI₆ octahedron]", "I1": "2 Fe at 2.87 Å (73° apart) and 4 Cs (2 at 4.03 and 2 at 4.13 Å)", "I2": "2 Fe at 2.81 and 2.89 Å (73° apart) and 4 Cs at 4.05 to 4.24 Å"}, "shortest_distances_of_other_pairs_Å": {"Fe–Fe": 3.4}, "lowest_mixture_of_other_formulas": [{"formula": "Cs2FeI4", "space_group": "P-1", "share_of_atoms": 0.7, "formation_energy_eV_per_atom": -1.234, "structure_is_by_analogy": true}, {"formula": "FeI2", "space_group": "C2/m", "share_of_atoms": 0.3, "formation_energy_eV_per_atom": -0.431, "structure_is_from": "the Materials Project"}], "energy_above_that_mixture_meV_per_atom": -10}, "notes_on_the_results": {"notes": ["The crystal's relaxation began in space group P6_3/mmc with 10 atoms in the primitive cell, and didn't keep that symmetry.", "Through its 6 I, Fe shares faces with 2 Fe. That count leaves out Cs.", "Another structure of this formula, one built by analogy with a form of CsMnI₃, in space group P6_3/mmc, lies 1 meV per atom above the crystal, which counts as a tie, and has nearly the same volume.", "Occupations of the d shells' natural orbitals, out of 1 for each spin, with U = 2.5 eV on Fe: Fe, majority 1.00 × 5 and minority 0.99, 0.19, 0.10, 0.03 × 2.", "The electrons with a U may settle in several states, and this is the lowest that a search found in this cell. The orbitals with a U have less symmetry than the starting structure, and the atoms were free to follow.", "Its band edges weren't searched for again with spin–orbit coupling, so its gap with that may be too wide."]}, "run_times": {"relaxation_and_ground_state": ["Our DFT code, r²SCAN+U+rVV10 single point, 12 runs: from 10 s (10 atoms, 36 k-points, spin-polarised) to 84 s (20 atoms, 8 k-points, spin-polarised, light settings) on 4 vCPUs, summing to 7.0 min.", "Our DFT code, r²SCAN+U+rVV10 single point, 10 runs (spin-polarised, light settings): from 16 s (10 atoms, 48 k-points) to 63 s (40 atoms, 9 k-points) on 16 vCPUs (AMD EPYC), summing to 5.1 min.", "Our DFT code, r²SCAN+U+rVV10 search for the lowest filling of the orbitals, 3 runs (spin-polarised, light settings): from 5.5 min (20 atoms, 4 k-points) to 10 min (10 atoms, 12 k-points) on 4 vCPUs (Intel Xeon 6975P-C), summing to 22 min.", "Our DFT code, r²SCAN+U+rVV10 relaxation, 4 runs (10 atoms, spin-polarised): from 64 s (36 k-points, 2 steps) to 2.1 min (96 k-points, 2 steps) on 4 vCPUs, summing to 6.0 min.", "Our DFT code, r²SCAN+U+rVV10 relaxation, 3 runs (spin-polarised): from 5 s (10 atoms, 160 k-points, 2 steps) to 7 s (20 atoms, 80 k-points, 3 steps) on one H100 GPU, summing to 20 s.", "Our DFT code, r²SCAN+U+rVV10 single point with band energies (20 atoms, 80 k-points, bands at 47 k-points, spin-polarised): 5 s on one H100 GPU.", "Our DFT code, r²SCAN+U+rVV10 single point with band energies, 2 runs (20 atoms, spin-polarised): 22 s (8 k-points, bands at 13 k-points) and 40 s (80 k-points, bands at 31 k-points) on 16 vCPUs (AMD EPYC).", "Our DFT code, r²SCAN+U+rVV10+SOC single point with band energies (20 atoms, 8 k-points, bands at 13 k-points): 17 min on 16 vCPUs (Intel Xeon).", "Together these used 8.5 vCPU-hours and 24 s of an H100."]}}